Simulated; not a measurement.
{"formula": "KLu(SeO4)2", "space_group": "R-3", "property": "band gap", "method": {"name": "HSE06, without phonons or spin–orbit coupling, but for the values that name the coupling", "program": "dft", "known_error": "In our tests on crystals other than halides to which it gave 4 to 6 eV, HSE06 missed 14 measured band gaps by 0.4 eV on average, nearly always too narrow, and 28 edges of absorption by as much, either way."}, "caution": "The crystal's structure or ground state is in some doubt; see the notes after the results.", "values": {"band_gap_eV": 6.0, "gap_type": "direct", "valence_top_at": "Γ", "conduction_bottom_at": "Γ", "least_direct_gap_eV": 6.0, "band_gap_with_spin_orbit_eV": 5.97}, "structure": {"cell": {"a": 5.22, "c": 23.425}, "sites": [["K", "3a", 0, 0, 0], ["Lu", "3b", 0, 0, 0.5], ["Se", "6c", 0, 0, 0.2471], ["O", "6c", 0, 0, 0.316], ["O", "18f", 0.0283, 0.3784, 0.8891]], "relaxed_in": "r²SCAN", "starting_structure": "a calculated one, made by putting other elements into a structure from the Materials Project or the Crystallography Open Database and relaxing it with the learned potential PET-OMat"}, "ground_state": {"method": "r²SCAN", "program": "dft", "energy_above_hull_meV_per_atom": 5, "band_gap_eV": 4.69, "magnetic_order": "none"}, "notes_on_the_results": {"notes": ["The gap with spin–orbit coupling is HSE06's, less the 0.03 eV that the coupling takes from the gap in r²SCAN on this structure.", "The remaining notes are on the crystal's structure and ground state.", "The crystal lies 5 meV per atom above another structure of this formula, one built by analogy with a form of KCeS₂O₈, in space group P-1."]}, "run_times": {"this_property": ["HSE06 single point with band energies (12 atoms, 32 k-points, bands at 1 k-point): 10 s on 16 vCPUs (AMD EPYC).", "r²SCAN+SOC single point with band energies (12 atoms, 49 k-points, with a search for the band edges over many further k-points): 11 s on 16 vCPUs (AMD EPYC).", "Together these used 5.6 vCPU-minutes.", "Of these, the runs added for a study of the band edges with spin–orbit coupling (methods run: r²SCAN+SOC) used 2.9 vCPU-minutes.", "A calculation may also rest on runs that weren't added for it."]}}